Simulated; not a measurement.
{"formula": "CsMnThS3", "space_group": "Cmcm", "property": "relaxed structure and formation energy", "method": {"name": "r²SCAN+rVV10", "program": "our DFT code"}, "notes": ["A learned potential took the relaxation's first steps, and DFT finished it. No distortion of lower symmetry was looked for, except any that an order of spins or orbitals brings, so the crystal may be unstable against one.", "The values with spin–orbit coupling rest on a further run, with no atom moved and the spins started along c. All the others leave it out. In our tests on ThN and ThTe, the coupling raised the formation energy by 0.01 eV per atom in our DFT code, but by 0.06 and 0.03 in VASP.", "The hull is built from a list of measured and predicted phases of these elements, in the same method. Most of those were relaxed by a learned potential and then loosely by DFT, which in a few left the potential's cell as it was.", "In our tests the cohesive energies of 22 transition metals missed by 0.4 eV per atom on average, and a compound carries its elements' errors in proportion.", "In our tests the cohesive energies of Th to Cm missed by up to 1 eV per atom.", "The states at the Fermi level are averaged over about 0.1 eV.", "A label such as S1 counts that element's sites, in the structure's order.", "Our list of phases has no other structure of this formula, so none was compared.", "Thorium has no stable isotope, so this crystal is radioactive.", "Without a U, r²SCAN+rVV10 can turn an insulating sulfide or selenide with moments into a metal, as r²SCAN did GaV₄S₈ in our tests, though most such metals had no gap in HSE06 either.", "r²SCAN+rVV10 can give a metal moments that are too large, or that the real one lacks, and can choose the wrong order."], "caution": "Some of these results are doubtful; see the notes after them.", "structure": {"cell": {"a": 4.144, "b": 15.117, "c": 10.743}, "sites": [["Cs", "4c", 0, 0.2636, 0.25], ["Mn", "4c", 0, 0.5353, 0.25], ["Th", "4a", 0, 0, 0], ["S", "4c", 0, 0.9504, 0.25], ["S", "8f", 0, 0.3813, 0.562]], "relaxed_in": "r²SCAN+rVV10", "before_relaxation": {"source": "a calculated one from the Open Quantum Materials Database", "space_group": "Cmcm", "cell": {"a": 4.161, "b": 15.536, "c": 10.718}, "sites": [["Cs", "4c", 0, 0.2611, 0.25], ["Mn", "4c", 0, 0.5299, 0.25], ["Th", "4a", 0, 0, 0], ["S", "4c", 0, 0.9485, 0.25], ["S", "8f", 0, 0.3864, 0.565]]}}, "values": {"formation_energy_eV_per_atom": -1.721, "energy_above_hull_meV_per_atom": 48, "cohesive_energy_eV_per_atom": 5.02, "band_gap_eV": 0.0, "states_at_fermi_level_per_eV_per_atom": 0.2, "unenhanced_sommerfeld_coefficient_mJ_per_K2_per_mol_of_atoms": 0.48, "density_g_per_cm3": 5.09, "volume_Å3_per_atom": 28.04, "magnetic_order": "ferromagnetic", "kind_of_order_is_decided_in_this_method": false, "net_moment_μB_per_formula_unit": 4.0, "formation_energy_with_spin_orbit_eV_per_atom": -1.719, "band_gap_with_spin_orbit_eV": 0.0, "states_at_fermi_level_with_spin_orbit_per_eV_per_atom": 0.2, "dimensions_of_bonding": 3, "is_polar": false, "nearest_neighbours_Å": {"Mn–S": 2.38, "Th–S": 2.79, "Cs–S": 3.5}, "neighbours": {"Cs": "8 S (2 at 3.50, 4 at 3.63 and 2 at 3.80 Å)", "Mn": "4 S (2 at 2.38 and 2 at 2.44 Å) and 4 Th at 3.43 Å [MnS₄ tetrahedron, angles 106 to 116°]", "Th": "6 S (2 at 2.79 and 4 at 2.82 Å) and 4 Mn at 3.43 Å [ThS₆ octahedron, angles 85 to 95°]", "S1": "2 Mn at 2.44 Å (116° apart), 2 Th at 2.79 Å and 2 Cs at 3.50 Å", "S2": "1 Mn at 2.38 Å, 2 Th at 2.82 Å and 3 Cs (2 at 3.63 and 1 at 3.80 Å)"}, "lowest_mixture_of_other_formulas": [{"formula": "Cs2Th2S5", "space_group": "Cmce", "share_of_atoms": 0.5, "formation_energy_eV_per_atom": -2.089, "structure_is_from": "Alexandria"}, {"formula": "Cs2Mn3S4", "space_group": "Ibam", "share_of_atoms": 0.25, "formation_energy_eV_per_atom": -1.342, "structure_is_from": "the Materials Project"}, {"formula": "ThS2", "space_group": "Pnma", "share_of_atoms": 0.167, "formation_energy_eV_per_atom": -2.329, "structure_is_from": "the Materials Project"}, {"formula": "Mn", "share_of_atoms": 0.083}], "energy_above_that_mixture_meV_per_atom": 48}, "notes_on_the_results": {"notes": ["Through its 4 S, Mn shares edges with 4 Th, and corners with 2 Mn (Mn–S–Mn 116°). Through its 6 S, Th shares edges with 4 Mn and 2 Th, and corners with 2 Th (Th–S–Th 149°). That count leaves out Cs.", "The formation energy is relative to bcc Cs, antiferromagnetic δ-Mn (lower in r²SCAN+rVV10 than its usual form), fcc Th and orthorhombic S₈.", "The magnetic order is undecided, since the lowest states are too close to rank with confidence.", "It has no gap, as the valence and conduction bands overlap, by at least 0.39 eV.", "With spin–orbit coupling it has no gap, as the valence and conduction bands, of both spins together, overlap by at least 0.42 eV. Without it there is none, as they overlap by at least 0.39 eV. The two overlaps come from different k-points, so a change in them needn't all be the coupling's."], "on_the_method": {"known_error": "On compounds with a large volume per atom in our tests, it missed measured formation enthalpies by 0.06 eV per atom and volumes by 1.7% on average. Its competing phases and elements may have used any of our builds. Put on one zero, their energies agreed within 0.13 meV per atom in nine of ten, but about one magnetic run in fifty ended in another state."}}, "run_times": {"relaxation_and_ground_state": ["The learned potential PET-OMat, first guess at the structure, which DFT may not use (12 atoms): 10 s on 4 vCPUs (AMD EPYC).", "Our DFT code, r²SCAN+rVV10 single point (12 atoms, 48 k-points, spin-polarised): 12 s on 4 vCPUs (AMD EPYC).", "Our DFT code, r²SCAN+rVV10 single point, 14 runs (spin-polarised): from 8 s (12 atoms, 160 k-points, light settings) to 72 s (48 atoms, 40 k-points, light settings) on 16 vCPUs, summing to 6.7 min.", "Our DFT code, r²SCAN+rVV10 relaxation (12 atoms, 120 k-points, spin-polarised, 6 steps): 12 s on 16 vCPUs (AMD EPYC).", "Our DFT code, r²SCAN+rVV10 single point with band energies, 5 runs (12 atoms, 288 k-points, spin-polarised): from 15 s (bands at 14 k-points) to 37 s (bands at 11 k-points) on 16 vCPUs, summing to 1.9 min.", "Our DFT code, r²SCAN+rVV10 single point with density of states (12 atoms, 81 k-points, 648-point k-mesh for the density of states, spin-polarised): 10 s on 16 vCPUs (AMD EPYC).", "Our DFT code, r²SCAN+rVV10+SOC single point with density of states (12 atoms, 81 k-points, 648-point k-mesh for the density of states): 57 s on 16 vCPUs (Intel Xeon).", "Our DFT code, r²SCAN+rVV10+SOC single point with band energies (12 atoms, 81 k-points, bands at 18 k-points): 16 s on 16 vCPUs (AMD EPYC).", "Together these used 2.7 vCPU-hours."]}}